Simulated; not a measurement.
{"formula": "Ba4BiO6", "space_group": "R-3c", "property": "magnetic moments under pressure", "method": {"name": "r²SCAN, from cells of slightly less and more volume with the shape and atoms relaxed, at 0 K", "program": "dft", "known_error": "In our tests of r²SCAN on three strongly magnetic metals, the net moment's fall with pressure was within 12% of the measured one in two of them, but three times too small in YFe₂, and in 29 crystals whose d ln m/d ln V was 1 or more, another meta-GGA found no magnetic order in half, and typically differed by a factor of two in the rest."}, "notes": ["The values leave out spin–orbit coupling.", "The remaining notes are on the crystal's structure and ground state.", "Without a U, r²SCAN can turn an insulating oxide or halide with moments into a metal.", "r²SCAN can give a metal moments that are too large, or that the real one lacks, and can choose the wrong order."], "caution": "The crystal's structure or ground state is in some doubt; see the notes after the results.", "values": {"log_moment_slope_with_log_volume": 0.1, "hydrostatic_bulk_modulus_GPa": 75.9}, "structure": {"cell": {"a": 10.597, "c": 12.972}, "sites": [["Ba", "6a", 0, 0, 0.25], ["Ba", "18e", 0.3597, 0, 0.25], ["Bi", "6b", 0, 0, 0], ["O", "36f", 0.0271, 0.1874, 0.3974]], "relaxed_in": "r²SCAN", "starting_structure": "a calculated one from the Alexandria database"}, "ground_state": {"method": "r²SCAN", "program": "dft", "energy_above_hull_meV_per_atom": 36, "magnetic_order": "ferromagnetic", "kind_of_order_is_decided_in_this_method": false}, "notes_on_the_results": {"notes": ["With 2% less and more volume (steps of 0.02 in ln V), and the shape and atoms relaxed, in the same magnetic order, the pressure changes by +1.59 and −1.44 GPa, which is a bulk modulus of 75.9 GPa. Each 1% of volume changes a by 0.39% and c by 0.21%.", "The integral of the spin density's size, which is 0.10 μB per atom, changes by −0.21% when squeezed and by +0.17% when stretched, so d ln m/d ln V is 0.10. The net moment doesn't change.", "The remaining notes are on the crystal's structure and ground state.", "The ground state's Fermi level lies about 0.7 eV above a gap of about 0.8 eV, with 2 electrons between them for every 22 atoms, and about 0.6 eV below a gap of about 1.3 eV, with 2 holes between them for every 22 atoms.", "By the formula's charges, its Bi has a partly filled s shell, so in the real crystal those ions may split into two valences, and have no moments. In our tests the lowest forms of BaBiO₃, SrBiO₃ and BiO₂ had two Bi sites and no moments."]}, "run_times": {"this_property": ["r²SCAN relaxation in a fixed cell, 5 runs (22 atoms, 256 k-points, spin-polarised): from 74 s (4 steps) to 2.3 min (3 steps) on 16 vCPUs, summing to 7.8 min."]}}